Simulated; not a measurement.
{"formula": "Bi3AuO6", "space_group": "P2/m", "property": "infrared spectrum", "method": {"name": "r²SCAN, from the harmonic vibrations at Γ and the Born charges", "program": "dft", "known_error": "In our tests of r²SCAN on 200 measured infrared and Raman lines of 41 crystals, half of the frequencies were within 1.6% and nine in ten within 7%, soft ones worst, but no intensity was compared with a measurement."}, "notes": ["By symmetry, the optical modes are 6Ag + 6Bg, seen in Raman spectra alone; and 6Au + 9Bu, seen in infrared spectra alone.", "Only a few kinds of bond are examined in naming a mode's motion, so it may also stretch others.", "The lines are at their harmonic, transverse frequencies. Stability away from Γ wasn't calculated. Intensities are areas, averaged over directions and for a mole of the formula as it's written. A relative one has the largest as 100, and is null where symmetry forbids the line. Brackets give the direction of the field that is absorbed. Only the main shares of the kinetic energy are given.", "The values leave out spin–orbit coupling.", "The remaining notes are on the crystal's structure and ground state.", "In our tests on compounds of Rh, Ir, Pd, Pt or Au with oxygen or a halogen, the gap in r²SCAN was typically 30 to 50% narrower than HSE06's, which may itself be too wide."], "caution": "Some of these results are doubtful; see the notes after them.", "values": {"infrared_active_lines": 15, "strongest_line_cm-1": 440, "its_intensity_km_per_mol": 1800, "total_intensity_km_per_mol": 8619, "highest_polar_longitudinal_frequency_cm-1": 611, "lines": [{"frequency_cm-1": 23, "symmetry": "Bu (⊥ b)", "relative_intensity": 4, "raman_active": false, "kinetic_energy": "Bi 91%"}, {"frequency_cm-1": 69, "symmetry": "Bu (⊥ b)", "relative_intensity": 15, "raman_active": false, "kinetic_energy": "Au 63%, Bi 29%"}, {"frequency_cm-1": 77, "symmetry": "Ag", "relative_intensity": null, "raman_active": true, "kinetic_energy": "Bi 97%"}, {"frequency_cm-1": 83, "symmetry": "Au (∥ b)", "relative_intensity": 27, "raman_active": false, "kinetic_energy": "Bi 45%, Au 43%"}, {"frequency_cm-1": 87, "symmetry": "Bu (⊥ b)", "relative_intensity": 0, "raman_active": false, "kinetic_energy": "Bi 89%"}, {"frequency_cm-1": 90, "symmetry": "Bg", "relative_intensity": null, "raman_active": true, "kinetic_energy": "Bi 95%"}, {"frequency_cm-1": 109, "symmetry": "Bu (⊥ b)", "relative_intensity": 20, "raman_active": false, "kinetic_energy": "Au 46%, Bi 37%, O 17%"}, {"frequency_cm-1": 111, "symmetry": "Au (∥ b)", "relative_intensity": 4, "raman_active": false, "kinetic_energy": "Bi 57%, O 29%"}, {"frequency_cm-1": 157, "symmetry": "Ag", "relative_intensity": null, "raman_active": true, "kinetic_energy": "Bi 98%"}, {"frequency_cm-1": 184, "symmetry": "Bg", "relative_intensity": null, "raman_active": true, "kinetic_energy": "O 99%"}, {"frequency_cm-1": 218, "symmetry": "Bu (⊥ b)", "relative_intensity": 45, "raman_active": false, "kinetic_energy": "O 84%"}, {"frequency_cm-1": 231, "symmetry": "Au (∥ b)", "relative_intensity": 81, "raman_active": false, "kinetic_energy": "O 72%, Bi 28%"}, {"frequency_cm-1": 235, "symmetry": "Bg", "relative_intensity": null, "raman_active": true, "kinetic_energy": "O 96%"}, {"frequency_cm-1": 243, "symmetry": "Ag", "relative_intensity": null, "raman_active": true, "kinetic_energy": "O 97%"}, {"frequency_cm-1": 273, "symmetry": "Bu (⊥ b)", "relative_intensity": 50, "raman_active": false, "kinetic_energy": "O 91%"}, {"frequency_cm-1": 275, "symmetry": "Au (∥ b)", "relative_intensity": 0, "raman_active": false, "kinetic_energy": "O 93%"}, {"frequency_cm-1": 345, "symmetry": "Bu (⊥ b)", "relative_intensity": 38, "raman_active": false, "kinetic_energy": "O 87%"}, {"frequency_cm-1": 350, "symmetry": "Bg", "relative_intensity": null, "raman_active": true, "kinetic_energy": "O 99%"}, {"frequency_cm-1": 374, "symmetry": "Au (∥ b)", "relative_intensity": 14, "raman_active": false, "kinetic_energy": "O 99%"}, {"frequency_cm-1": 386, "symmetry": "Ag", "relative_intensity": null, "raman_active": true, "kinetic_energy": "O 100%"}, {"frequency_cm-1": 413, "symmetry": "Bg", "relative_intensity": null, "raman_active": true, "kinetic_energy": "O 100%"}, {"frequency_cm-1": 440, "symmetry": "Bu (⊥ b)", "relative_intensity": 100, "raman_active": false, "kinetic_energy": "O 93%"}, {"frequency_cm-1": 501, "symmetry": "Au (∥ b)", "relative_intensity": 69, "raman_active": false, "kinetic_energy": "O 84%, Au 16%", "motion": "stretches Au–O"}, {"frequency_cm-1": 523, "symmetry": "Ag", "relative_intensity": null, "raman_active": true, "kinetic_energy": "O 99%"}, {"frequency_cm-1": 546, "symmetry": "Bg", "relative_intensity": null, "raman_active": true, "kinetic_energy": "O 100%", "motion": "stretches Au–O"}, {"frequency_cm-1": 587, "symmetry": "Bu (⊥ b)", "relative_intensity": 11, "raman_active": false, "kinetic_energy": "O 91%", "motion": "stretches Au–O"}, {"frequency_cm-1": 602, "symmetry": "Ag", "relative_intensity": null, "raman_active": true, "kinetic_energy": "O 100%", "motion": "stretches Au–O"}]}, "structure": {"cell": {"a": 3.981, "b": 5.66, "c": 6.98, "beta": 100.2}, "sites": [["Bi", "1a", 0, 0, 0], ["Bi", "2n", 0.3904, 0.5, 0.7389], ["Au", "1c", 0, 0, 0.5], ["O", "2j", 0.5, 0.2674, 0], ["O", "4o", 0.0679, 0.2424, 0.3016]], "relaxed_in": "r²SCAN", "starting_structure": "a calculated one, made by putting other elements into a structure from the Materials Project or the Crystallography Open Database and relaxing it with the learned potential PET-OMat"}, "ground_state": {"method": "r²SCAN", "program": "dft", "energy_above_hull_meV_per_atom": 24, "magnetic_order": "none"}, "notes_on_the_results": {"notes": ["The second strongest line, at 231 cm⁻¹, is 81% as strong as the strongest, so a small error could make them change places.", "The Born charges, as means over directions and each element's atoms, are 4.63 for Bi, 1.66 for Au and −2.59 for O. A line's dipole needn't follow from the mean Born charges, since their principal values run from 3.62 to 5.90 for Bi, from −0.84 to 3.21 for Au and from −3.09 to −1.87 for O.", "The remaining notes are on the crystal's structure and ground state.", "The crystal's relaxation began in space group P-1 with 10 atoms in the primitive cell, and ended within 0.03 Å of the higher symmetry of space group P2/m."]}, "run_times": {"this_property": ["r²SCAN DFPT Γ-point phonons, permittivity and Born charges with their ground state (10 atoms, 144 k-points, further k-points of its own for the field's response): 69 s on 16 vCPUs (AMD EPYC).", "r²SCAN DFPT Γ-point phonons with their ground state (10 atoms, 600 k-points): 2.0 min on 16 vCPUs (AMD EPYC).", "Together these used 51 vCPU-minutes."]}}